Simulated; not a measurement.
{"capacitor": "A film of wurtzite Zn₀.₆₇Mg₀.₃₃O (0001), 8 cation planes thick, at the polar bulk's lattice, between Hf-ended HfN(111) electrodes", "model": "It's a periodic stack at 0 K, which starts as one domain with abrupt, coherent interfaces, though the search may move their outermost anions. One slab of the electrode joins the film's top to the next image's bottom, which shorts the capacitor. The cell's area is 27.2 Å², each plane has 3 of the film's cations, and the electrodes are strained onto it. The alloy is one ordered arrangement, with the same composition in every layer, and its rarer cations in zigzag chains of neighbours across the film, so its gap can differ from a random alloy's. Unless a change is named, the film starts stoichiometric, in whole bilayers. Polarisation is counted from the flat, layered form's, so it points to the metal-polar face.", "method": "Plane-wave PAW DFT in VASP 6.6.1 at 520 eV, with 6 irreducible k-points, Gaussian smearing of 0.15 eV and no spin. For each face the learned potential PET-MAD proposed structures, from a basin-hopping search of the registry and the outermost atoms' places, at one orientation of the electrode. Where it found several low ones, they were ranked by three DFT steps each, in a film of 6 cation planes whose middle was held as in the bulk. The whole stack's atoms and its third cell vector were then relaxed in r²SCAN+rVV10, with PET-MAD proposing the steps. Every other method is a single point on that structure. A barrier is the distance from the Fermi level to the film's band edge, extrapolated to its outermost cations along the straight line of the electrostatic potential at its middle's atoms, whose slope is the field. In a polar (001) fluorite that line is fitted with a tail from each face, which falls to 31% a plane, so its field is the one that the middle would have without the faces' distortions. r²SCAN+rVV10's edges are those of a crystal that repeats the film's middle, on a Γ-centred mesh and without spin–orbit coupling. Each other method's edges are those, moved by its difference from r²SCAN+rVV10 in the bulk. r²SCAN+rVV10, PBEsol, LDA and RPBE, whose gaps are too small, are each self-consistent in the whole stack. The values with HSE06's edges keep r²SCAN+rVV10's potential and Fermi level in the stack. The polarisation is the Berry phase of the crystal that repeats the middle, and the displacement field adds the electrons' response to the film's field, by PBEsol's optical permittivity. A layer's offset is null where it lacks a fifth or more of the bulk's anions. A contact is a pair within 1.2 times the sum of its covalent radii, and isn't a bond where anions lie between two metals.", "known_errors": "These ideal interfaces miss our marks against measured ones, which are rough, oxidised and full of defects. Our 52 barriers with HSE06's edges are a mean of 0.6 eV (28%) off, counting three that we couldn't calculate as wholly wrong, and their changes between electrodes 0.47 eV (94%), with 71% of signs right. In GaN the Fermi level always came out too near the valence band, by up to 1.2 eV. In our own tests, HSE06 in the whole stack differed from its edges alone by a mean of 0.15 eV, and by up to 0.7 (25%). An electrode twice as thick moved two stacks' barriers by up to 0.07 eV (3%), and Quantum ESPRESSO matched VASP's PBEsol barriers to a mean of 0.01 eV (under 1%). The barriers' changes on switching also miss our mark. Eight are a mean of 0.7 eV (130%) from measured ones, which is worse than guessing no change. SrRuO₃'s screening length on BaTiO₃ is 2.1 and 3.4 times two measured ones. An electrode twice as thick moved two stacks' changes by 0.05 eV (14 and 10%). Faces of nearly the same energy can have very different barriers, and the search can miss a lower one. Between HfO₂, Hf₀.₅Zr₀.₅O₂ and ZrO₂ on one electrode, beyond the usual shift between those films, 30% of the barriers differed by over 0.25 eV (14% of their mean), and the worst by 2.5 eV, which can reverse the change on switching. So such a difference may come from the face that was found, and not from the film or electrode.", "numerical_checks": "The relaxation took 11 DFT points, and left a largest force of 0.027 eV/Å. A single point with spin ended with no moment over 0.05 µB. A finer k-mesh moves PBEsol's barriers by up to 0.059 eV (3.7% of its gap), and the voltage across the film from -0.714 to -0.729 V (by 2%).", "doubts": ["Some of these results are doubtful; see the notes after them."], "the_film's_bulk": {"lattice": "stress-free", "atoms_in_its_cell": 12, "that_cell's_r²SCAN+rVV10_edges_A": [5.607, 5.609, 5.167], "angles_deg": [90.0, 90.0, 120.0], "gaps_eV": {"r²SCAN+rVV10": 2.15, "PBEsol": 1.62, "LDA": 1.66, "RPBE": 1.83, "HSE06": 3.45}, "the_polar_phase's_r²SCAN+rVV10_polarisation_across_the_film_uC_per_cm2": 82.8, "its_PBEsol_optical_permittivity": 4.1}, "the_electrodes": {"crystal": "rock-salt HfN", "face": "Hf-ended HfN(111)", "r²SCAN+rVV10_bulk_a_b_c_A": [4.513, 4.513, 4.513], "principal_strains_to_fit_the_film_percent": [1.5, 1.4], "atomic_planes": 7, "atoms_in_its_first_plane": {"Hf": 3}}, "on_switching": {"about": "The downward state is the upward one inverted. Each polarity has its own lowest interfaces, so these include any change in their bonding or registry, which a real electrode may not follow. The effective screening length is ε₀ times the barrier's change over the displacement field's, and is negative where that bonding outweighs the imperfect screening.", "either_electrode": {"electron_barrier_with_the_polarisation_pointing_away_less_towards_it_eV": {"r²SCAN+rVV10": 0.88, "PBEsol": 0.71, "LDA": 0.7, "RPBE": 0.76, "the_methods_agree_in_sign": "yes", "PBEsol_on_a_finer_k-mesh": 0.73}, "r²SCAN+rVV10_effective_screening_length_A": 0.05}}, "polarised_upwards": {"outcome": "It stays polar, with 96% of the bulk's polarisation across its middle.", "between_the_outermost_cation_planes_A": 17.41, "barriers_at_the_bottom_and_top_eV": {"HSE06's edges on r²SCAN+rVV10's line-up": {"for_electrons": [0.26, -0.63], "for_holes": [3.21, 4.09]}, "r²SCAN+rVV10": {"for_electrons": [-0.14, -1.02], "for_holes": [2.29, 3.18]}, "PBEsol": {"for_electrons": [-0.3, -1.01], "for_holes": [1.93, 2.65]}, "LDA": {"for_electrons": [-0.3, -1.0], "for_holes": [1.97, 2.67]}, "RPBE": {"for_electrons": [-0.21, -0.98], "for_holes": [2.06, 2.82]}, "PBEsol_on_a_finer_k-mesh": {"for_electrons": [-0.24, -0.97], "for_holes": [1.87, 2.6]}}, "upward_field_in_the_film_MV_per_cm": {"r²SCAN+rVV10": -5.1, "PBEsol": -4.1, "LDA": -4.0, "RPBE": -4.4}, "r²SCAN+rVV10_in_the_middle": {"upward_polarisation_of_its_structure_at_no_field_uC_per_cm2": 79.4, "upward_displacement_field_uC_per_cm2": 77.5, "strain_across_the_film_percent": -0.5}, "r²SCAN+rVV10_cation_planes_from_the_bottom": {"height_A": [0.0, 2.55, 5.12, 7.7, 10.26, 12.82, 15.44, 17.41], "cations'_offset_above_their_layer's_anions_A": [2.2, 0.59, 0.59, 0.59, 0.58, 0.56, 0.64, -2.01], "that_offset_in_the_bulk_A": [0.61, 0.61, 0.61, 0.61, 0.61, 0.61, 0.61, 0.61], "states_at_the_Fermi_level_per_eV_and_cation": [0.078, 0.0069, 0.0045, 0.0079, 0.0099, 0.011, 0.019, 0.061], "cations'_mean_Bader_charge_e": [0.55, 1.39, 1.41, 1.41, 1.41, 1.4, 0.94, 0.51]}, "r²SCAN+rVV10_interfaces": {"bottom": {"outermost_cations_to_the_electrode's_first_plane_A": 3.24, "that_plane's_buckling_A": 0.05, "outermost_non-metals'_heights_beyond_those_cations_A": {"O": [2.14, 2.23, 2.23]}, "contacts_from_the_film_to_the_electrode": [{"pair": "O–Hf", "per_nm2": 33.0, "shortest_and_mean_A": [2.11, 2.14]}, {"pair": "Mg–Hf", "per_nm2": 7.3, "shortest_and_mean_A": [3.61, 3.61]}], "this_face_has_reacted": "The electrode took 3 of the film's O in each cell, against 3 of its cations in a plane.", "Bader_charge_of_the_electrode's_nearer_half_e_per_nm2": 13.34, "outermost_non-metals'_mean_Bader_charges_e": {"O": -1.41}, "search": "PET-MAD relaxed 192 structures, and DFT tried 4. In J/m² over the chosen one they had 0.00, 0.33, 0.30, 0.31 in r²SCAN+rVV10, roughly, and 0.00, 0.16, 0.19, 0.20 on PET-MAD."}, "top": {"outermost_cations_to_the_electrode's_first_plane_A": 3.14, "that_plane's_buckling_A": 0.01, "outermost_non-metals'_heights_beyond_those_cations_A": {"O": [1.95, 2.04, 2.05]}, "contacts_from_the_film_to_the_electrode": [{"pair": "O–Hf", "per_nm2": 33.0, "shortest_and_mean_A": [2.17, 2.19]}, {"pair": "Zn–Hf", "per_nm2": 7.3, "shortest_and_mean_A": [3.52, 3.52]}, {"pair": "Mg–Hf", "per_nm2": 11.0, "shortest_and_mean_A": [3.72, 3.72]}], "this_face_has_reacted": "The electrode took 3 of the film's O in each cell, against 3 of its cations in a plane.", "Bader_charge_of_the_electrode's_nearer_half_e_per_nm2": 12.13, "outermost_non-metals'_mean_Bader_charges_e": {"O": -1.42}, "search": "PET-MAD relaxed 192 structures, and DFT tried 4. In J/m² over the chosen one they had 0.00, 0.00, 0.25, 0.39 in r²SCAN+rVV10, roughly, and -0.00, 0.00, 0.15, 0.32 on PET-MAD."}}, "r²SCAN+rVV10_structure": {"formula": "O24Mg8Zn16Hf12N9", "cell_A": [[5.607, 0.0, 0.0], [-2.804, 4.858, 0.0], [0.847, -1.615, 31.458]], "atoms_x_y_z_A": "Hf 5.49 0.03 -5.81; Hf 2.65 1.65 -5.80; Hf -0.15 3.23 -5.80; N 3.61 0.02 -4.48; N 3.59 3.25 -4.47; N 0.78 1.64 -4.47; Hf 1.72 0.02 -3.27; Hf 4.54 1.65 -3.23; Hf 1.73 3.24 -3.23; O 2.67 1.59 -2.23; O -0.14 3.30 -2.23; O 5.47 0.01 -2.14; Mg 5.19 0.00 -0.08; Zn 0.09 2.69 0.04; Zn 2.93 2.19 0.04; O 5.54 0.00 1.88; O 2.73 1.59 1.98; O -0.08 3.27 1.99; Zn 1.80 3.23 2.54; Zn 4.60 1.62 2.55; Mg 1.78 0.00 2.55; O 4.59 1.60 4.53; O -1.04 4.85 4.53; O 1.79 3.24 4.53; Zn -0.09 3.23 5.11; Zn 2.72 1.62 5.12; Mg 2.70 4.85 5.13; O 2.74 4.85 7.09; O -0.07 3.23 7.11; O 2.74 1.61 7.11; Mg -1.01 4.85 7.67; Zn 4.61 1.61 7.71; Zn 1.81 3.24 7.71; O -1.04 4.86 9.63; O 4.62 1.59 9.71; O 1.82 3.27 9.71; Zn -0.08 3.26 10.21; Zn 2.72 1.59 10.21; Mg 2.76 4.86 10.36; O -0.10 3.31 12.19; O 2.70 1.56 12.19; O 5.60 0.01 12.40; Zn 4.57 1.70 12.71; Zn 1.77 3.18 12.71; Mg 1.88 0.01 13.03; O 4.45 1.71 14.66; O 1.64 3.18 14.67; Mg 5.33 0.02 15.02; O 1.71 0.02 15.09; Zn 2.72 1.84 15.65; Zn -0.08 3.05 15.66; Mg 1.63 0.02 17.33; Zn 4.46 1.41 17.45; Zn 1.68 3.52 17.46; O 1.65 0.03 19.36; O 4.44 1.66 19.45; O 1.64 3.26 19.46; Hf 2.57 1.64 20.55; Hf 5.39 0.04 20.56; Hf -0.24 3.28 20.56; N 0.71 1.66 21.75; N 3.50 3.26 21.75; N 3.51 0.02 21.75; Hf 1.64 0.03 23.06; Hf 4.44 1.65 23.06; Hf 1.64 3.27 23.08; N -0.23 3.26 24.37; N 5.37 0.02 24.37; N 2.58 1.65 24.38"}}, "notes_on_the_results": {"doubts": ["In this stack, the bottom face reacted in the search and isn't abrupt, as the electrode took 3 of the film's O in each cell, against 3 of its cations in a plane.", "In this stack, the top face reacted in the search and isn't abrupt, as the electrode took 3 of the film's O in each cell, against 3 of its cations in a plane.", "In this stack, in r²SCAN+rVV10 a band edge at a face is past the Fermi level, so carriers have spilled into the film. "]}, "run_times": ["r²SCAN+rVV10 relaxation of the film's bulk crystal in VASP (12 atoms): 1,563 s on 32 vCPUs (AMD EPYC).", "r²SCAN+rVV10, PBEsol, LDA, RPBE, TASK band edges of the film's bulk crystal in VASP (12 atoms): 233 s on 32 vCPUs (AMD EPYC).", "HSE06 band edges of the film's bulk crystal in VASP (12 atoms): 1,247 s on 32 vCPUs (AMD EPYC).", "r²SCAN+rVV10 Berry phases and PBEsol optical permittivity of the film's bulk crystal in VASP (12 atoms): 594 s on 32 vCPUs (AMD EPYC).", "r²SCAN+rVV10 relaxation of an electrode's bulk crystal in VASP (8 atoms): 1,082 s on 16 vCPUs (AMD EPYC).", "search for an interface's structure with the learned potential PET-MAD, 2 runs (45 atoms): 231 to 318 s each on 32 vCPUs (AMD EPYC).", "first relaxation of a capacitor with the learned potential PET-MAD, 8 runs (57 to 69 atoms): 11 to 21 s each on 8 vCPUs (AMD EPYC, Intel Xeon).", "r²SCAN+rVV10 relaxation of a capacitor in VASP, with steps from PET-MAD, 9 runs (57 to 69 atoms): 1,217 to 3,773 s each on 32 vCPUs (AMD EPYC, Intel Xeon).", "r²SCAN+rVV10 single point of a capacitor in VASP, with Bader charges by critic2 (69 atoms): 669 s on 32 vCPUs (AMD EPYC).", "PBEsol, LDA, RPBE single points of a capacitor in VASP (69 atoms): 785 s on 32 vCPUs (AMD EPYC).", "PBEsol single point of a capacitor in VASP (69 atoms): 601 s on 32 vCPUs (AMD EPYC).", "r²SCAN+rVV10 single point of a capacitor with spin in VASP (69 atoms): 1,399 s on 32 vCPUs (Intel Xeon).", "r²SCAN+rVV10 band edges and Berry phase of a crystal that repeats the film's middle in VASP (12 atoms): 94 s on 32 vCPUs (AMD EPYC)."]}